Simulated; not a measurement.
{"formula": "LaC", "space_group": "C2/m", "property": "Bader charges", "method": {"name": "r²SCAN, with Bader's analysis of the density", "program": "our DFT code", "known_error": "In our tests on over 100 crystals, our DFT code's and VASP's mean charges of an element differed by 0.01 e in the median, and by about 0.3 e at most, in perchlorates, where our DFT code's match a calculation with all the electrons."}, "notes": ["A Bader charge is not an oxidation state: in a salt it's usually smaller, and in an alloy it also counts how the atoms share the space.", "Our own script averages the atoms' charges, and gives any maximum of the density on a bond between two like atoms of a non-metal or metalloid to those atoms.", "Electrons between the atoms, as in an electride, count as an atom's unless the density has a maximum there."], "caution": "The crystal's structure or ground state is in some doubt; see the notes after the results.", "values": {"mean_charges_e": {"La": 1.32, "C": -1.32}, "mean_basin_volumes_Å3": {"La": 24.3, "C": 16.2}}, "structure": {"cell": {"a": 8.59, "b": 4.077, "c": 5.817, "beta": 127.37}, "sites": [["La", "4i", 0.2486, 0, 0.2485], ["C", "4i", 0.026, 0, 0.4078]], "relaxed_in": "r²SCAN", "starting_structure": "a calculated one from the Alexandria database"}, "ground_state": {"method": "r²SCAN", "program": "our DFT code", "energy_above_hull_meV_per_atom": 41, "magnetic_order": "none"}, "notes_on_the_results": {"notes": ["The remaining notes are on the crystal's structure and ground state.", "The crystal lies 41 meV per atom above another structure of this formula, one from Alexandria in space group P-1."]}, "run_times": {"this_property": ["Our DFT code, r²SCAN single point with Bader charges (4 atoms, 2,560 k-points): 17 s on 16 vCPUs (Intel Xeon)."]}}